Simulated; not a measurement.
{"fragment": "Ru(CH3C(CH)C(CH2)CH3)(CO)3", "formula": "RuC9H9O3", "face": "Ru(10-11)", "about": "Part of a network of reactions for the thermal atomic layer deposition of Ru on itself. The slab was cut from the crystal at rev-vdW-DF2's lattice (a = 2.711, c = 4.276 Å), and is 6.5 Å thick, with its lowest 50% of atoms held. In rev-vdW-DF2 its surface energy is 10% above that of the lowest face that was tried, (0001). In rev-vdW-DF2's tests of this slab with Cl, CO and an adatom, a finer k-mesh than the energies' moved an energy of adsorption by up to 0.02 eV (1.0%), a wider cell (where the site was the same) by 0.008 eV (0.4%), and more held layers by 0.09 eV (4.8%), where the percentages are of those energies' mean size.", "method": "Plane-wave PAW DFT. rev-vdW-DF2 made the structures and vibrations, from starts that learned potentials proposed, and r²SCAN+rVV10, optB88-vdW and RPBE are single points on those structures. optB88-vdW is close kin to rev-vdW-DF2, so their agreement shows little, and RPBE has no dispersion, so it binds large fragments too weakly. A star marks what is adsorbed. Each fragment is alone in its cell on a clean face, where a film that grows is crowded and rough. Energies are electronic, with no zero-point energy unless they say so. The slab is Ru96, with its lowest 48 atoms held, in a cell of 1.59 nm² by 25 Å, with a dipole correction. Its k-mesh is 2×2 shifted for structures and 2×2 shifted for energies, which are extrapolated from a Gaussian smearing of 0.2 eV. Each energy had a search for lower electronic states. rev-vdW-DF2's also tested for a magnet, and the other methods have spin only where it found one. Free molecules and solids were relaxed in rev-vdW-DF2 too, in cells and meshes of their own, and each method has one cutoff for them and the slab. Atoms count as bonded within 1.22 times the sum of their covalent radii plus 0.1 Å, and hollows of different stacking aren't told apart. Wavenumbers are with the slab held still, so by the reduced mass the stretch of a bond to one of its atoms is too low, by up to about half where that atom is much the lighter.", "search": "The learned potential PET-MAD relaxed 112 starts, which were made by docking it at random sites. It then tried 96 changes to the lowest. Another learned potential relaxed 144 more starts. DFT relaxed 4 of the proposed structures.", "known_errors": ["Against 9 binding energies of H, O and small molecules on Ru, Rh and Ir, derived from measurements, the mean absolute error was 0.33 eV (29% of the mean size) in rev-vdW-DF2, 0.49 (43%) in r²SCAN+rVV10, 0.33 (29%) in optB88-vdW and 0.29 (25%) in RPBE. In rev-vdW-DF2, all of them were too strong. RPBE's error is mostly that of NH₃ and two alkanes, which it binds too weakly or not at all. In rev-vdW-DF2, 7 differences between them of over 0.2 eV (0.61 on average) were 25% off, and 100% had the right sign. So rev-vdW-DF2 missed our pass mark (0.2 eV and 25%, with differences under 50% off and 85% right in sign). Trends between faces are barely tested. No measured case had a halogen, a precursor or a large ligand, or was on Mo or a compound.", "In all 26 whole reactions that were checked against tabulated enthalpies (of metal halides, carbonyls and RuO₄), all four methods put the way from the gaseous precursor to the film too far uphill, by a mean 1.6 to 1.9 eV a molecule (47% to 57% of the mean size). Their spread doesn't show this error, and how it's shared among the steps is unknown.", "A random 75 early fragments were searched again, about three times as hard and from another seed. In rev-vdW-DF2 that found a state over 0.1 eV lower (3% of a mean formation energy) in 6 of them, by at most 0.8 eV. The larger ones among them had had about 50 to 65 starts on PET-MAD, where later ones have 112."], "first_starts_that_became_something_else_on_PET-MAD": {"Ru(CH3C(CH)C(CH2)CH3)(CO)2* + CO*": 44, "Ru(CO)3* + CH3C(CH)C(CH2)CH3*": 5, "Ru(CH3C(CH)C(CH)CH3)(CO)3* + H*": 4, "Ru(CH3C(CH2)C(CH3)CHCO)(CO)2*": 3, "others": 6}, "formation_energy_eV": {"reaction": "Ru(solid) + 9 CH4(g) + 3 H2O(g) → Ru(CH3C(CH)C(CH2)CH3)(CO)3* + 16.5 H2(g)", "rev-vdW-DF2": 6.91, "r²SCAN+rVV10": 7.77, "optB88-vdW": 6.83, "RPBE": 10.72, "range": "3.89 eV, 48% of their mean size (0.94 eV without RPBE)", "signs": "agree"}, "in_rev-vdW-DF2": {"bonded": "Ru to 4 Ru; C to 2 Ru (×2); H to 1 Ru; C to 1 Ru (×4); O to 2 Ru", "bonds_to_the_slab_Å": {"Ru1–Ru(s)": [2.71, 2.71, 2.73, 2.75], "C2–Ru(s)": [2.09, 2.3], "H3–Ru(s)": [1.98], "C4–Ru(s)": [2.27], "C9–Ru(s)": [2.38], "C10–Ru(s)": [2.14], "C19–Ru(s)": [2.04], "C21–Ru(s)": [2.05, 2.06], "O22–Ru(s)": [2.26, 2.29]}, "own_bonds_Å": {"Ru1–C2": 2.28, "C2–H3": 1.16, "C2–C4": 1.47, "C4–C5": 1.51, "C4–C9": 1.44, "C9–C10": 1.47, "C9–C13": 1.51, "Ru1–C17": 1.89, "C17–O18": 1.16, "Ru1–C19": 2.1, "C19–O20": 1.18, "Ru1–C21": 2.05, "C21–O22": 1.31}, "bader_charge_e": -1.35, "bader_charges_e": {"Ru1": 0.56, "C2": -0.41, "C4": -0.07, "C5": 0.03, "C9": -0.08, "C10": -0.17, "C13": 0.0, "C17": 0.91, "O18": -1.1, "C19": 0.72, "O20": -1.09, "C21": 0.24, "O22": -1.04}, "work_function_eV": {"clean": 5.2, "with_it": 5.13}, "d_band_centre_of_the_bonded_atoms_when_clean_eV": -1.38, "largest_move_of_a_slab_atom_Å": 0.12, "wavenumbers_cm-1": "39 44 52 67 102 115 122 136 143 146 161 203 214 224 248 260 286 321 334 361 366 372 383 391 396 419 442 459 475 508 540 551 561 654 711 760 894 934 971 979 988 996 1051 1141 1145 1151 1249 1346 1360 1370 1376 1400 1418 1437 1448 1775 1963 2395 2672 2916 2920 2959 2997 3028 3031 3054", "poses_and_their_eV_above_it_on_the_structures_mesh": [["Ru to 4 Ru; C to 2 Ru (×2); H to 1 Ru; C to 1 Ru (×4); O to 2 Ru", 0.0], ["Ru to 4 Ru; C to 3 Ru; C to 1 Ru (×3); C to 2 Ru; O to 1 Ru", 0.29], ["Ru to 4 Ru; C to 3 Ru; H to 1 Ru (×2); C to 1 Ru; C to 2 Ru (×2); O to 1 Ru; O to 2 Ru", 0.3]], "structure_Å": "Ru1 0.00 0.00 1.80; C2 2.22 -0.45 1.58; H3 1.97 -1.56 1.83; C4 3.51 -0.12 2.21; C5 4.11 -1.14 3.15; H6 3.84 -0.89 4.19; H7 5.21 -1.17 3.10; H8 3.74 -2.15 2.93; C9 4.07 1.20 2.14; C10 3.25 2.39 1.89; H11 3.69 3.31 2.31; H12 2.19 2.29 2.15; C13 5.42 1.49 2.75; H14 5.92 2.35 2.21; H15 5.31 1.88 3.78; H16 6.11 0.64 2.76; C17 -0.02 -0.24 3.68; O18 -0.01 -0.37 4.83; C19 -0.62 1.99 2.11; O20 -0.98 2.64 3.03; C21 -1.36 -1.44 1.26; O22 -2.17 -2.42 1.58; Ru(s) 1.71 0.38 -0.26; Ru(s) -0.07 -1.69 -0.31; Ru(s) -2.09 0.05 0.05; Ru(s) -0.32 2.13 0.09; Ru(s) 2.54 -2.10 0.01; Ru(s) 4.33 0.01 0.10; Ru(s) 3.41 2.52 -0.24; Ru(s) -1.77 -3.75 -0.23; Ru(s) -3.83 -2.05 0.09"}, "doubts": ["Some of these results are doubtful; see the notes after them."], "notes_on_the_results": {"doubts": ["In DFT 1 of its 4 starts didn't stay whole, and the lowest of those became Ru(CH3C(CH)C(CH2)CH3)(CO)2* + CO*, so this minimum may be a high and short-lived one, whose energy is no guide to how strongly the face binds it."]}, "run_times": ["a search for a fragment's poses with the learned potential PET-MAD (118 atoms): 1,867 s on 16 vCPUs (Intel Xeon).", "relaxations with a learned potential, and not DFT (118 atoms): 33 s on one shared H100.", "rev-vdW-DF2 relaxation of a slab, 5 runs (96 to 118 atoms): 107 to 1,786 s each on 16 vCPUs (AMD EPYC, Intel Xeon).", "rev-vdW-DF2 single point on a slab, with a search for lower electronic states, 3 runs (96 to 118 atoms): 45 to 494 s each on 16 vCPUs (AMD EPYC, Intel Xeon).", "r²SCAN+rVV10 single point on a slab, with a search for lower electronic states, 2 runs (96 to 118 atoms): 422 to 971 s each on 16 vCPUs (Intel Xeon).", "optB88-vdW single point on a slab, with a search for lower electronic states, 2 runs (96 to 118 atoms): 58 to 109 s each on 16 vCPUs (AMD EPYC, Intel Xeon).", "RPBE single point on a slab, with a search for lower electronic states, 2 runs (96 to 118 atoms): 39 to 68 s each on 16 vCPUs (AMD EPYC).", "rev-vdW-DF2 force constants of an adsorbate by finite differences in the DFT code, 4 runs (118 atoms): 1,178 to 2,937 s each on 16 vCPUs (AMD EPYC, Intel Xeon)."]}